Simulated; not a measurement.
{"formula": "HfSiO4", "space_group": "I4_1/amd", "property": "a dopant's or impurity's charge states, levels and formation energy", "of": {"defect": "As on Si's site"}, "series": ["Guests on Si's site in HfSiO4 (I4_1/amd)", "As on Si's site in different crystals"], "results": {"r²SCAN": {"method": {"name": "r²SCAN supercell at one k-point, searched from several starting structures in PBEsol, corrected for its size, and set against HSE06's band edges, with the energies of the states that are stable or nearly so from a larger supercell of 252 atoms", "program": "VASP 6.6.1 for the supercells and the alignment of the band edges, and our DFT code for the host's permittivities, gap in HSE06 and competing phases, with our own scripts for the search, the relaxations and the size correction", "known_error": "As it's run here, 16 levels of single donors were 0.12 eV from measured ones on average, or 39% of their mean depth. It gave no value for 4 more, which may be the harder ones. The tests of the method as it's run here weren't blind: the calculation, and our rules for which values count, were refined after results on those cases had been seen, though nothing was fitted to them. With earlier builds and no larger supercell, a blind test missed our pass mark on 20 donors, whose depths were 0.15 eV from measured ones on average (75% of the mean depth). Formation energies were checked only for 8 interstitial 3d metals in Si, and were 0.43 eV (16%) from measured ones on average, and mostly too low.", "formation_energies": "They are VASP's, all lowered by 0.06 eV, which is our DFT code's difference from it on single points at a charge of +1, each with its own elements. That is because VASP's PAW files here are lighter. At a charge of −3 the shifted energy still lies about 0.22 eV below our DFT code's."}, "values": {"host_band_gap_in_HSE06_eV": 7.25, "stable_charges": [1, -1, -3], "transition_levels": [{"charges": "+1/-1", "above_valence_band_eV": 4.31, "below_conduction_band_eV": 2.93}, {"charges": "-1/-3", "above_valence_band_eV": 6.32, "below_conduction_band_eV": 0.93}], "formation_energy_with_fermi_level_at_valence_band_top_eV": {"+1": -2.76, "0": 1.79, "-1": 5.86, "-2": 12.31, "-3": 18.49}, "formation_energy_with_fermi_level_in_mid_gap_eV": 0.86, "growth_for_these_energies": {"favours_the_defect": "most", "chemical_potentials_from_elements_at_0_K_eV": {"As": -0.76, "Si": -6.1}, "in_equilibrium_with": ["solid As₂O₃ from the Materials Project", "solid Hf₂O(AsO₄)₂ (structure by analogy)", "solid HfO₂ from the Materials Project"]}, "capture_of_a_carrier": {"charge_before": -1, "captures": "hole", "zero_phonon_line_eV": 4.07, "relaxation_energy_eV": 1.41, "mean_phonon_energy_meV": 66, "huang_rhys_factor": 21.5, "classical_barrier_to_nonradiative_capture_eV": 1.25, "emission_peak_if_radiative_eV": 2.66, "emission_width_at_300_K_eV": 0.78}, "further_charges_may_be_stable": true}, "bader_charges": {"method": "Bader's partition of r²SCAN's density in our DFT code, on VASP's structures and spins, in units of e. They are usually much smaller than formal charges.", "by_the_cell's_charge": {"+1": {"guest": 2.9, "atom_that_it_replaces": 3.32, "nearest_neighbours": [{"element": "O", "count": 4, "mean_charge": -1.27, "in_the_perfect_crystal": -1.53}]}, "−1": {"guest": 1.82, "atom_that_it_replaces": 3.32, "nearest_neighbours": [{"element": "O", "count": 4, "mean_charge": -1.29, "in_the_perfect_crystal": -1.53}]}, "−3": {"guest": 0.77, "atom_that_it_replaces": 3.32, "nearest_neighbours": [{"element": "O", "count": 3, "mean_charge": -1.28, "in_the_perfect_crystal": -1.53}]}}}, "second_code": {"method": "Our DFT code repeated the stable states in r²SCAN as single points on VASP's structures and spins, with its own PAW files and its own energies of the elements. It then searched each for a lower electronic state, with the spin free and the atoms held. The structures, the band edges, any change in a larger supercell and any hydrogen-like estimate are taken from the first calculation, so those aren't checked.", "levels_above_valence_band": {"(+1/−1)": {"VASP_eV": 4.31, "dft_eV": 4.38, "difference_as_percent_of_the_gap": 0.9}, "(−1/−3)": {"VASP_eV": 6.32, "dft_eV": 6.36, "difference_as_percent_of_the_gap": 0.6}}, "formation_energy_from_the_elements_in_mid_gap": {"VASP_eV": 6.26, "dft_eV": 6.2, "difference_as_percent": -1.0}, "search_by_charge": {"+1": "It found no state more than 0.05 eV lower.", "−1": "It found no state more than 0.05 eV lower.", "−3": "It found no state more than 0.05 eV lower."}}, "g0w0": {"method": "Our DFT code ran G₀W₀ from r²SCAN, without spin–orbit coupling, on the host's own cell, with a k-mesh of 3×3×3, and on the defect's closed shells, with the supercell's 96 sites and one k-point. A closed shell's quasiparticle gives the level with the atoms held, and our own code corrects that for the cell's size, taking its charge as a point. VASP's energy of the relaxation that follows is added where an electron leaves, and subtracted where one arrives. A level that takes several electrons at once is the mean of its steps. These levels weren't converged in the cell's size or checked against measurements, and a d or f level can depend strongly on the functional from which G₀W₀ starts.", "host's_gap_eV": 8.12, "levels": {"(+1/−1)": {"r²SCAN's_level_as_percent_of_HSE06's_gap": 60, "G₀W₀'s_level_above_its_valence_band_eV": 4.87, "as_percent_of_its_gap": 60, "steps": [{"from_charge": 1, "to_charge": 0, "G₀W₀'s_level_with_the_atoms_held_eV": 7.34, "r²SCAN's_relaxation_energy_eV": 2.08, "change_in_a_larger_supercell_eV": 0.02}, {"from_charge": -1, "to_charge": 0, "G₀W₀'s_level_with_the_atoms_held_eV": 3.02, "r²SCAN's_relaxation_energy_eV": 1.41, "change_in_a_larger_supercell_eV": 0.02}]}, "(−1/−3)": {"r²SCAN's_level_as_percent_of_HSE06's_gap": 87, "G₀W₀'s_level_above_its_valence_band_eV": 6.99, "as_percent_of_its_gap": 86, "steps": [{"from_charge": -1, "to_charge": -2, "G₀W₀'s_level_with_the_atoms_held_eV": 8.19, "r²SCAN's_relaxation_energy_eV": 0.89, "change_in_a_larger_supercell_eV": 0.03}, {"from_charge": -3, "to_charge": -2, "G₀W₀'s_level_with_the_atoms_held_eV": 5.33, "r²SCAN's_relaxation_energy_eV": 1.3, "change_in_a_larger_supercell_eV": 0.04}]}}}}, "HSE06": {"method": {"name": "HSE06 supercell at one k-point, with the atoms relaxed from where r²SCAN left them after a search in PBEsol, and corrected for its size, with r²SCAN's changes of energy in a larger supercell of 252 atoms", "program": "Our DFT code, after the semilocal runs in VASP 6.6.1, with our own scripts for the search, the relaxations and the size correction", "known_error": "As it's run here, 19 levels of single donors were 0.10 eV from measured ones on average, or 32% of their mean depth. It gave no value for 1 more, which may be the harder ones. The tests of the method as it's run here weren't blind: the calculation, and our rules for which values count, were refined after results on those cases had been seen, though nothing was fitted to them. With an earlier build of VASP, no larger supercell and the atoms held, a blind test missed our pass mark on 20 donors, whose depths were 0.13 eV from measured ones on average (59% of the mean depth)."}, "values": {"host_band_gap_eV": 7.25, "stable_charges": [1, -1, -3], "transition_levels": [{"charges": "+1/-1", "above_valence_band_eV": 4.48, "below_conduction_band_eV": 2.76}, {"charges": "-1/-3", "above_valence_band_eV": 6.44, "below_conduction_band_eV": 0.81}], "further_charges_may_be_stable": true}}, "DD-RSH-CAM": {"method": {"name": "DD-RSH-CAM supercell at one k-point, with the atoms relaxed from where r²SCAN left them after a search in PBEsol, and corrected for its size, with r²SCAN's changes of energy in a larger supercell of 252 atoms", "program": "Our DFT code, after the semilocal runs in VASP 6.6.1, with our own scripts for the search, the relaxations and the size correction", "known_error": "As it's run here, 20 levels of single donors were 0.15 eV from measured ones on average, or 50% of their mean depth, and mostly too deep. The tests of the method as it's run here weren't blind: the calculation, and our rules for which values count, were refined after results on those cases had been seen, though nothing was fitted to them. With an earlier build of VASP, no larger supercell and the atoms held, a blind test missed our pass mark on 17 donors, whose depths were 0.19 eV from measured ones on average (79% of the mean depth)."}, "values": {"host_band_gap_eV": 8.89, "stable_charges": [1, -1, -3], "transition_levels": [{"charges": "+1/-1", "above_valence_band_eV": 5.76, "below_conduction_band_eV": 3.13}, {"charges": "-1/-3", "above_valence_band_eV": 7.6, "below_conduction_band_eV": 1.3}], "further_charges_may_be_stable": true}}}, "agreement": "The functionals r²SCAN, HSE06 and DD-RSH-CAM agree that this defect can turn positive (a donor level) or negative (an acceptor level), and that it is stable at a charge of +1, −1 and −3. A level counts here however deep it is, and needn't dope the crystal. Further charges may be stable in each. Of the levels that can be compared, (+1/−1) differs most: r²SCAN, HSE06 and DD-RSH-CAM put it 59%, 62% and 65% of the way up their gaps, and differ by 6% of the gap. These results aren't independent: the hybrids start from r²SCAN's structures and spins, or from each other's, and try no other charge, and r²SCAN takes HSE06's band edges.", "formation_energy_from_the_elements_in_mid_gap": {"about": "The guest comes from its element at 0 K, and any atom that it replaces returns to its own, so no compound limits their chemical potentials. The Fermi level is in the middle of HSE06's gap, and each method has its own lowest charge there. The elements have r²SCAN's structures and magnetic orders in each method, but for weak moments and moves worth under 0.05 eV, and any change that r²SCAN found in a larger supercell is added in each. Unless it's noted otherwise, the r²SCAN and rev-vdW-DF2 values are VASP's, shifted by our DFT code's difference from it on single points in r²SCAN. The HSE06 value comes from the same code and supercells as its levels, with no dispersion forces. The rev-vdW-DF2 value comes from single points in VASP on r²SCAN's structures and spins, at each charge within 0.5 eV of the lowest in r²SCAN. HSE06's and rev-vdW-DF2's formation energies haven't been checked against measurements.", "r²SCAN": {"program": "VASP, shifted towards our DFT code", "charge": 1, "energy_eV": 6.2}, "HSE06": {"program": "our DFT code", "charge": 1, "energy_eV": 6.01, "by_charge_with_fermi_level_at_valence_band_top_eV": {"+1": 2.39, "−1": 11.36, "−3": 24.23}}, "rev-vdW-DF2": {"program": "VASP, shifted towards our DFT code", "charge": 1, "energy_eV": 6.24}, "agreement": {"on_the_sign": "they agree", "spread_eV": 0.23, "spread_as_percent_of_the_mean_size": 4}}, "explaining_quantities": {"about": "These are for the first supercell, and the charges that came out stable, except those whose energy is only an estimate. Each functional relaxes from the last one's structure, and stops once it's predicted to gain under 8 meV more (16 in r²SCAN, after its first step), so distances may be a few hundredths of an Å off its own minimum, or still the last one's. One k-point can split bonds that should be equal, by as much as 6% for a soft centre in a narrow gap, and so a splitting of that size doesn't show a real distortion. A guest's move off its site may be false too. Orbitals are Kohn–Sham ones at the supercell's one k-point, which misses the band edges, and count from that functional's own valence-band top with no correction for the cell's charge, so they aren't transition levels. The nearest atoms needn't all be bonded.", "host_band_edges_on_r²SCAN's_structure_with_the_mean_potentials_aligned": {"r²SCAN": {"valence_band_top_eV": 0.0, "conduction_band_bottom_eV": 5.95}, "HSE06": {"valence_band_top_eV": -0.82, "conduction_band_bottom_eV": 6.43}}, "host_static_permittivity_in_r²SCAN_principal_values": [11.6, 11.6, 11.6], "r²SCAN": {"moments_and_shares": "within VASP's atomic spheres", "nearest_atoms_of_the_replaced_atom_Å": {"O": [1.63, 1.63, 1.63, 1.63]}, "by_charge": {"+1": {"nearest_atoms_Å": {"O": [1.68, 1.68, 1.68, 1.68]}, "guest_off_its_site_Å": 0.0, "largest_move_of_a_host_atom_Å": 0.09, "the_cell's_moment_μB": 0, "highest_filled_orbital": {"eV": -0.06, "percent_on_the_guest": 0}, "lowest_empty_orbital": {"eV": 5.27, "percent_on_the_guest": 26}}, "-1": {"nearest_atoms_Å": {"O": [1.83, 1.83, 1.91, 1.92]}, "guest_off_its_site_Å": 0.42, "largest_move_of_a_host_atom_Å": 0.61, "the_cell's_moment_μB": 0, "highest_filled_orbital": {"eV": 2.43, "percent_on_the_guest": 29}, "lowest_empty_orbital": {"eV": 5.8, "percent_on_the_guest": 15}}, "-3": {"nearest_atoms_Å": {"O": [1.88, 1.94, 2.0], "Si": [2.56]}, "guest_off_its_site_Å": 0.89, "largest_move_of_a_host_atom_Å": 0.68, "the_cell's_moment_μB": 0, "highest_filled_orbital": {"eV": 3.98, "percent_on_the_guest": 40}, "lowest_empty_orbital": {"eV": 5.9, "percent_on_the_guest": 8}}}}, "HSE06": {"moments_and_shares": "Hirshfeld's and Voronoi's, in our DFT code", "nearest_atoms_of_the_replaced_atom_Å": {"O": [1.62, 1.62, 1.62, 1.62]}, "by_charge": {"+1": {"nearest_atoms_Å": {"O": [1.66, 1.66, 1.66, 1.66]}, "guest_off_its_site_Å": 0.0, "largest_move_of_a_host_atom_Å": 0.08, "the_cell's_moment_μB": 0, "highest_filled_orbital": {"eV": -0.05, "percent_on_the_guest": 0}, "lowest_empty_orbital": {"eV": 6.88, "percent_on_the_guest": 24}}, "-1": {"nearest_atoms_Å": {"O": [1.81, 1.82, 1.91, 1.92]}, "guest_off_its_site_Å": 0.42, "largest_move_of_a_host_atom_Å": 0.61, "the_cell's_moment_μB": 0, "highest_filled_orbital": {"eV": 2.8, "percent_on_the_guest": 33}, "lowest_empty_orbital": {"eV": 7.09, "percent_on_the_guest": 15}}, "-3": {"nearest_atoms_Å": {"O": [1.87, 1.92, 2.0], "Si": [2.55]}, "guest_off_its_site_Å": 0.89, "largest_move_of_a_host_atom_Å": 0.68, "the_cell's_moment_μB": 0, "highest_filled_orbital": {"eV": 4.52, "percent_on_the_guest": 41}, "lowest_empty_orbital": {"eV": 7.2, "percent_on_the_guest": 6}}}}, "DD-RSH-CAM": {"moments_and_shares": "Hirshfeld's and Voronoi's, in our DFT code", "nearest_atoms_of_the_replaced_atom_Å": {"O": [1.61, 1.61, 1.61, 1.61]}, "by_charge": {"+1": {"nearest_atoms_Å": {"O": [1.65, 1.65, 1.65, 1.65]}, "guest_off_its_site_Å": 0.0, "largest_move_of_a_host_atom_Å": 0.08, "the_cell's_moment_μB": 0, "highest_filled_orbital": {"eV": -0.05, "percent_on_the_guest": 0}, "lowest_empty_orbital": {"eV": 8.81, "percent_on_the_guest": 13}}, "-1": {"nearest_atoms_Å": {"O": [1.79, 1.79, 1.91, 1.92]}, "guest_off_its_site_Å": 0.39, "largest_move_of_a_host_atom_Å": 0.59, "the_cell's_moment_μB": 0, "highest_filled_orbital": {"eV": 3.34, "percent_on_the_guest": 36}, "lowest_empty_orbital": {"eV": 8.75, "percent_on_the_guest": 12}}, "-3": {"nearest_atoms_Å": {"O": [1.87, 1.9, 2.01], "Si": [2.55]}, "guest_off_its_site_Å": 0.88, "largest_move_of_a_host_atom_Å": 0.67, "the_cell's_moment_μB": 0, "highest_filled_orbital": {"eV": 5.12, "percent_on_the_guest": 43}, "lowest_empty_orbital": {"eV": 8.87, "percent_on_the_guest": 3}}}}}, "structure": {"host": {"relaxed_in": "r²SCAN", "relaxed_by": "our DFT code", "origin_choice": 2, "cell": {"a": 6.581, "c": 5.971}, "sites": [["Hf", "4a", 0, 0.75, 0.125], ["Si", "4b", 0, 0.25, 0.375], ["O", "16h", 0, 0.0654, 0.1948]], "starting_structure": "a measured one from the Crystallography Open Database"}, "defect_in_r²SCAN": {"supercell_vectors_Å": [[6.581, -6.581, 5.971], [6.581, 6.581, 5.971], [-6.581, -6.581, 5.971]], "the_16_nearest_atoms_from_the_guest_by_charge_Å": {"+1": [["O", -1.24, 0.0, 1.13], ["O", 0.0, 1.23, -1.13], ["O", 1.23, 0.0, 1.14], ["O", 0.0, -1.23, -1.14], ["Hf", 0.0, 0.0, 3.07], ["Hf", 0.0, 0.0, -3.07], ["O", 0.0, 2.06, 2.57], ["O", 0.0, -2.06, 2.57], ["O", 2.06, 0.0, -2.57], ["O", -2.06, 0.0, -2.57], ["O", 1.21, -3.27, 0.41], ["O", 3.27, 1.21, -0.41], ["O", -1.21, -3.28, 0.41], ["O", -3.28, 1.21, -0.41], ["O", -3.28, -1.21, -0.41], ["O", -1.21, 3.28, 0.41]], "-1": [["O", -1.43, 0.28, 1.12], ["O", -0.26, 1.43, -1.12], ["O", 1.03, 0.79, 1.41], ["O", -0.78, -1.03, -1.43], ["Hf", -0.25, 0.37, 3.0], ["Hf", -0.36, 0.25, -3.01], ["O", -0.24, -1.75, 2.55], ["O", 0.89, -2.97, 0.35], ["O", 2.97, -0.88, -0.37], ["O", 1.76, 0.24, -2.56], ["Si", -0.3, -2.96, 1.47], ["Si", 2.97, 0.31, -1.48], ["O", -1.53, -2.99, 0.42], ["O", 3.0, 1.54, -0.43], ["Hf", 3.01, 0.34, 1.56], ["Hf", -0.33, -3.0, -1.58]], "-3": [["O", 0.61, 0.96, 1.5], ["O", -0.71, 1.5, -1.01], ["O", -1.11, -0.97, -1.36], ["Si", 2.21, 0.33, -1.25], ["O", -2.08, 0.53, 1.41], ["O", 2.73, -0.89, -0.23], ["O", 1.24, 0.35, -2.61], ["O", 0.41, -2.95, 0.5], ["Hf", -0.87, 0.32, -2.91], ["O", 2.58, 1.63, -0.28], ["Hf", 2.54, 0.44, 1.71], ["Hf", -0.82, 0.45, 2.99], ["O", -0.75, -1.69, 2.7], ["Hf", -0.82, -2.92, -1.44], ["Si", -0.8, -2.87, 1.59], ["O", -2.02, -2.9, 0.53]]}}}, "notes": {"on all the methods": ["Charges from +1 to −3 were calculated, in a supercell of 96 atoms whose images lie 11.1 Å apart. There, at one mean-value k-point, away from Γ, VASP relaxed 53 defect structures with PBEsol, and then, with r²SCAN, the best at each charge that the defect held. A relaxation stops, often at its first step in the second functional, once it is predicted to gain under 4 meV more in the first or 8 meV in the second (16 after its first step), and that gain is counted. One that runs out of steps may have up to 50 meV left. The size correction (after Kumagai and Oba) uses a static permittivity of 11.6. Of the structures in PBEsol, 28 began from random distortions, at charges of +1, 0, −1, −2 and −3. Where PBEsol left other forms near the best there, the lowest few were relaxed in r²SCAN too. Last, eight in PBEsol began from the best structure of a nearby charge. That stage found no clearly lower state that is counted.", "Only the nearest neighbours are listed, so longer bonds may be left out.", "Every value leaves out spin–orbit coupling, which in r²SCAN hardly changes the host's gap.", "The host was relaxed with its symmetry kept. On a coarser k-mesh that both codes took, VASP's gap with the supercell's PAW files differs from our DFT code's in HSE06 by −0.108 eV (−1.5%), and in DD-RSH-CAM by −0.195 eV (−2.2%). The conduction-band bottom is set by our DFT code's gap, so depths below it from VASP's cells would change by as much against VASP's own.", "DD-RSH-CAM's share of exact exchange comes from the electronic permittivity in r²SCAN, and wasn't made self-consistent. Fitted to the screening in the random-phase approximation on r²SCAN's bands, its inverse range is 1.49 Å⁻¹.", "The search can still miss a lower structure. In 91 settled defects of a random sample, twelve further random starting structures at each charge that they held lowered the least energy at some Fermi level by over 0.1 eV in 11, in r²SCAN's first supercell. The median of those falls was 0.4 eV (17% of the gap), and the largest 1.9 eV. Counting unstable charges too, 27 of 424 states fell by over 0.1 eV. This record's values include no such further random structures.", "To scale any error here, 0.1 eV is 1.4% of this crystal's gap in HSE06. The tests and other runs of ours that the methods' notes cite mostly used earlier builds of the programs."], "on r²SCAN": ["Aligned by the mean electrostatic potential, HSE06's valence-band top lies 0.82 eV below r²SCAN's, and its conduction-band bottom 0.48 eV above r²SCAN's, whose gap is 5.95 eV with the supercell's settings. Unless it is said below, a deep level stays put while those edges move, so its depth changes by that edge's shift.", "With r²SCAN, VASP also relaxed the states that are stable or nearly so in a larger supercell, of 252 atoms whose images lie 14.5 Å apart, and corrected them likewise. That changed their energies by −0.04 eV at +1, −0.01 eV at 0, +0.01 eV at −1, +0.03 eV at −2 and +0.07 eV at −3. The results include those changes, while the structures and the relaxation that follows a capture are the first cell's. Any other charge takes the change of the nearest one that was repeated. Counting from the valence-band top, the first cell alone gave (+1/−1) at 4.29 eV; (−1/−3) at 6.29 eV.", "The level (+1/−1) takes more than one electron at once (negative U), and there the charge 0 lies 0.24 eV higher. The level (−1/−3) takes more than one electron at once (negative U), and there the charge −2 lies 0.13 eV higher.", "At a charge of +1, it has 4 O at 1.68 Å, where Si had 4 O at 1.62 Å. At a charge of −1, it has 4 O at 1.83 to 1.92 Å, where Si had 4 O at 1.62 Å, and lies 0.4 Å off the site. At a charge of −3, it has 3 O at 1.88 to 2.00 Å, where Si had 4 O at 1.62 Å (of which 1 O is now 2.57 Å away), and lies 0.9 Å off the site.", "At a charge of −1 the defect can capture a hole from the valence-band top, which frees 4.07 eV. The atoms then move, by 2.7 amu^½ Å in mass-weighted distance, and give 1.41 eV to phonons, so the emission peaks at 2.66 eV. Of that relaxation, 0.34 eV is the correction for the cell's size, mostly for the ions' polarisation beyond it. The motion and its forces are only those within the cell. By the forces that set off that motion, the phonons' mean energy is 66 meV, and so the Huang–Rhys factor is 21. That makes the band 0.72 eV wide at half its height in the cold, and 0.78 eV at 300 K. The two states' parabolas cross 1.3 eV up, which is the classical barrier to capture without light. Any error in HSE06's gap passes into these energies. This capture is at the level (0/−1), 4.07 eV above the valence-band top and 3.17 eV below the conduction-band bottom. That isn't among the levels above, since the state at a charge of 0 misses being stable by 0.24 eV where it comes nearest. In that state, with one unpaired electron and 84% of the atoms' spin on one As and two O, it has 4 O at 1.77 to 1.81 Å, where Si had 4 O at 1.62 Å, and lies 0.3 Å off the site. Stiff modes rule the phonons' mean energy, so the Huang–Rhys factor is a lower bound. The hole is taken from its band's edge, though by this method it first traps itself in this crystal, by 0.36 eV, which would lower the zero-phonon line by as much. In our tests of an earlier version of this method in GaN, emission peaks were 0.15 to 0.9 eV too low, or 4 to 26% of its gap.", "O₂ is taken as no richer than at 1000 K and 1 bar, and all else is at 0 K. With the Fermi level less than 2.76 eV above the valence-band top, or less than 1.38 eV below the conduction-band bottom, its energy is below zero, so it would form until it had pushed the Fermi level back.", "HSE06 often makes so wide a gap too narrow, by a few tenths of an eV or, in the widest, by over 2 eV, so levels may lie further from one edge or both than is given, and one just inside the true gap may be missed. The edges' error also passes into the formation energies of charged states, and of those with a shallow or localised carrier.", "The chemical potentials rest on energies at 0 K in r²SCAN, by our DFT code, of the elements, the host and any competing phases, each relaxed within its symmetry and searched for lower magnetic states in small cells. Those phases were picked from lists of known and predicted crystals by earlier calculations and learned potentials' estimates, so one may have been missed. Unmeasured cells that seem to be only the host with a little of the guest weren't counted.", "The potentials depend on a compound of which our lists have no measured structure. If it isn't really so stable, the defect would usually cost less."], "on HSE06": ["Our DFT code then relaxed the perfect cell and five of the defect's structures in HSE06, on the same lattice. The perfect cell's atoms moved by up to 0.01 Å, which gained 0.07 eV, and the defect's structures were given the same moves beforehand. The valence-band top and the gap of 7.24 eV are HSE06's by our DFT code for the crystal's own cell, whose atoms were relaxed likewise, but on a k-mesh and with its symmetry kept. That hardly changed the gap.", "At each structure's end our DFT code searched for a lower electronic state, with the net spin free. The atoms were held in that search, so it can miss a state that is lower only once they have moved. For the states that count it found none more than 0.03 eV lower.", "With r²SCAN, VASP also relaxed the states that are stable or nearly so in a larger supercell, of 252 atoms whose images lie 14.5 Å apart, and corrected them likewise. That changed their energies by −0.04 eV at +1, −0.01 eV at 0, +0.01 eV at −1, +0.03 eV at −2 and +0.07 eV at −3. HSE06 wasn't run in that cell, and its energies at those charges are given the same changes. Any other charge takes the change of the nearest one that was repeated.", "As the Fermi level rises through the gap, the defect's charge goes from +1 to −1, then −3. (+1/−1) lies 4.48 eV above the valence-band top and 2.76 eV below the conduction-band bottom. It takes more than one electron at once (negative U), and there the charge 0 lies 0.36 eV higher. (−1/−3) lies 6.44 eV above the valence-band top and 0.81 eV below the conduction-band bottom. It takes more than one electron at once (negative U), and there the charge −2 lies 0.19 eV higher.", "Counting from the valence-band top, the study from r²SCAN's energies, in the same gap, has (+1/−1) at 4.31 eV; (−1/−3) at 6.31 eV.", "At a charge of +1, it has 4 O at 1.66 Å, where Si had 4 O at 1.62 Å. At a charge of −1, it has 4 O at 1.81 to 1.92 Å, where Si had 4 O at 1.62 Å, and lies 0.4 Å off the site. At a charge of −3, it has 3 O at 1.87 to 2.00 Å, where Si had 4 O at 1.62 Å (of which 1 O is now 2.57 Å away), and lies 0.9 Å off the site.", "The defect's own relaxation in HSE06 gained 0.02 eV at +1, 0.02 eV at 0, 0.02 eV at −1, 0.03 eV at −2 and 0.02 eV at −3.", "The following capture's numbers are only for information, and aren't settled, since one of its two states isn't counted as stable. At a charge of −1 the defect can capture a hole from the valence-band top, which frees 4.13 eV. The atoms then move, by 2.8 amu^½ Å in mass-weighted distance, and give 1.50 eV to phonons, so the emission peaks at 2.63 eV. Of that relaxation, 0.35 eV is the correction for the cell's size, mostly for the ions' polarisation beyond it. The motion and its forces are only those within the cell. By the forces that set off that motion, the phonons' mean energy is 67 meV, and so the Huang–Rhys factor is 22. That makes the band 0.75 eV wide at half its height in the cold, and 0.80 eV at 300 K. The two states' parabolas cross 1.2 eV up, which is the classical barrier to capture without light. Any error in HSE06's gap passes into these energies. This capture is at the level (0/−1), 4.13 eV above the valence-band top and 3.12 eV below the conduction-band bottom. That isn't among the levels above, since the state at a charge of 0 misses being stable by 0.36 eV where it comes nearest. In that state, with one unpaired electron and 80% of the atoms' spin on one As and two O, it has 4 O at 1.74 to 1.79 Å, where Si had 4 O at 1.62 Å.", "HSE06 often makes so wide a gap too narrow, by a few tenths of an eV or, in the widest, by over 2 eV, so levels may lie further from one edge or both than is given, and one just inside the true gap may be missed."], "on DD-RSH-CAM": ["Our DFT code then relaxed the perfect cell and five of the defect's structures in DD-RSH-CAM, on the same lattice. The perfect cell's atoms moved by up to 0.01 Å, which gained 0.30 eV, and the defect's structures were given the same moves beforehand. The valence-band top and the gap of 8.89 eV are DD-RSH-CAM's by our DFT code for the crystal's own cell, whose atoms were relaxed likewise, but on a k-mesh and with its symmetry kept. That narrowed the gap by 0.03 eV. DD-RSH-CAM's share of exact exchange falls from 100% at short range to 27% at long range, which is the inverse of the crystal's electronic permittivity, and is half way between at 0.3 Å. Where a band edge is made of d levels whose shell isn't full, DD-RSH-CAM's gap can be far too wide: by 1 to 3 eV in the monoxides from MnO to NiO (Liu et al., 2020, J. Phys.: Condens. Matter 32, 015502). In our tests it is 0.7 eV too wide in TiO₂, whose shell is empty, and in LiCoO₂, whose cobalt has no moment, it is 6.5 eV where HSE06 gives 4.2.", "At each structure's end our DFT code searched for a lower electronic state, with the net spin free. The atoms were held in that search, so it can miss a state that is lower only once they have moved. For the states that count it found none more than 0.03 eV lower.", "With r²SCAN, VASP also relaxed the states that are stable or nearly so in a larger supercell, of 252 atoms whose images lie 14.5 Å apart, and corrected them likewise. That changed their energies by −0.04 eV at +1, −0.01 eV at 0, +0.01 eV at −1, +0.03 eV at −2 and +0.07 eV at −3. DD-RSH-CAM wasn't run in that cell, and its energies at those charges are given the same changes. Any other charge takes the change of the nearest one that was repeated.", "As the Fermi level rises through the gap, the defect's charge goes from +1 to −1, then −3. (+1/−1) lies 5.76 eV above the valence-band top and 3.13 eV below the conduction-band bottom. It takes more than one electron at once (negative U), and there the charge 0 lies 0.36 eV higher. (−1/−3) lies 7.60 eV above the valence-band top and 1.30 eV below the conduction-band bottom. It takes more than one electron at once (negative U), and there the charge −2 lies 0.18 eV higher.", "Counting from the valence-band top, the study from r²SCAN's energies, in HSE06's gap of 7.2 eV, has (+1/−1) at 4.31 eV; (−1/−3) at 6.31 eV. That puts (+1/−1) 2.93 eV and (−1/−3) 0.93 eV below HSE06's conduction-band bottom.", "At a charge of +1, it has 4 O at 1.65 Å, where Si had 4 O at 1.61 Å. At a charge of −1, it has 4 O at 1.79 to 1.92 Å, where Si had 4 O at 1.61 Å, and lies 0.4 Å off the site. At a charge of −3, it has 3 O at 1.87 to 2.01 Å, where Si had 4 O at 1.61 Å (of which 1 O is now 2.60 Å away), and lies 0.9 Å off the site.", "The defect's own relaxation in DD-RSH-CAM gained 0.02 eV at +1, 0.04 eV at 0, 0.03 eV at −1, 0.06 eV at −2 and 0.05 eV at −3.", "The following capture's numbers are only for information, and aren't settled, since one of its two states isn't counted as stable. At a charge of −1 the defect can capture a hole from the valence-band top, which frees 5.40 eV. The atoms then move, by 2.7 amu^½ Å in mass-weighted distance, and give 1.58 eV to phonons, so the emission peaks at 3.82 eV. Of that relaxation, 0.36 eV is the correction for the cell's size, mostly for the ions' polarisation beyond it. The motion and its forces are only those within the cell. By the forces that set off that motion, the phonons' mean energy is 69 meV, and so the Huang–Rhys factor is 23. That makes the band 0.78 eV wide at half its height in the cold, and 0.83 eV at 300 K. The two states' parabolas cross 2.3 eV up, which is the classical barrier to capture without light. Any error in DD-RSH-CAM's gap passes into these energies. This capture is at the level (0/−1), 5.40 eV above the valence-band top and 3.49 eV below the conduction-band bottom. That isn't among the levels above, since the state at a charge of 0 misses being stable by 0.36 eV where it comes nearest. In that state, with one unpaired electron and 82% of the atoms' spin on one As and two O, it has 4 O at 1.72 to 1.79 Å, where Si had 4 O at 1.61 Å."]}, "run_times": ["HSE06 single point, with a search for lower states, in our DFT code, 2 runs (96 atoms): 470 to 658 s each on 8 vCPUs (AMD EPYC).", "HSE06 relaxation, with a search for lower states, in our DFT code, 6 runs (96 atoms): 410 to 3,134 s each on 8 vCPUs (AMD EPYC, Intel Xeon).", "HSE06 band edges of the host in our DFT code (12 atoms): 18 s on 16 vCPUs (AMD EPYC).", "HSE06 relaxation of the host's own cell in our DFT code (12 atoms): 39 s on 8 vCPUs (AMD EPYC).", "HSE06 band edges of the host in our DFT code (12 atoms): 88 s on 8 vCPUs (Intel Xeon).", "DD-RSH-CAM single point, with a search for lower states, in our DFT code, 2 runs (96 atoms): 839 to 2,345 s each on 8 vCPUs (AMD EPYC, Intel Xeon).", "DD-RSH-CAM relaxation, with a search for lower states, in our DFT code, 6 runs (96 atoms): 620 to 6,873 s each on 8 vCPUs (AMD EPYC, Intel Xeon).", "DD-RSH-CAM band edges of the host in our DFT code (12 atoms): 33 s on 16 vCPUs (AMD EPYC).", "DD-RSH-CAM relaxation of the host's own cell in our DFT code (12 atoms): 637 s on 8 vCPUs (Intel Xeon).", "DD-RSH-CAM band edges of the host in our DFT code (12 atoms): 148 s on 8 vCPUs (Intel Xeon).", "HSE06 single point of a reference in our DFT code, 2 runs (2 atoms): 11 to 57 s each on 8 vCPUs (AMD EPYC).", "r²SCAN single point, with a search for lower states, in our DFT code, 4 runs (96 atoms): 58 to 520 s each on 8 vCPUs (AMD EPYC, Intel Xeon).", "r²SCAN single point of a reference in our DFT code, 2 runs (2 atoms): 3 to 6 s each on 8 vCPUs (AMD EPYC).", "G₀W₀ of the host in our DFT code (12 atoms): 10 s on 16 vCPUs (AMD EPYC).", "G₀W₀ of a doped supercell in our DFT code, 3 runs (96 atoms): 150 to 663 s each on 16 vCPUs (AMD EPYC, Intel Xeon)."]}